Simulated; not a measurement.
{"formula": "K3GdI6", "space_group": "C2", "property": "orbital make-up of the electronic states", "method": {"name": "r²SCAN+rVV10, with Löwdin's projections of the states", "program": "our DFT code", "known_error": "In our tests on 61 crystals, our DFT code and VASP agreed within 0.05 eV on a centre and 1 point on a share nine times in ten, but another choice of orbitals often changes a share by 10 to 60% of itself, and typically moves a centre by 0.1 eV, or by 0.3 for an early metal's d and 0.7 for a metal's p."}, "notes": ["Our DFT code projects the states on free atoms' orbitals, made orthogonal by Löwdin's method, and our own script averages over energy, so counts and shares are approximate.", "A shell's centre is the mean energy of the middle 80% of its filled states, over all its element's atoms, and its marks are the means around their 10% and 90% points. Its count includes its share of the bonds, so a formally empty shell has one too.", "r²SCAN puts Gd's filled 4f states about 3 eV too high, and its empty ones too low.", "Energies are from the valence-band top, and states are counted down to −12 eV, or −17 for K 3p, Gd 5d and I 5p. A shell may have gaps between its marks, so its centre is a mean and needn't be a level. Weight in a distant band can pull a mark far out, and the centre too.", "The shares of the highest filled and the lowest empty state are means over any states that are degenerate with them. Those within 0.3 eV can differ, since a flatter band nearby can outweigh that state.", "The rest of the states lies in shells that aren't named, such as most elements' outer s, or in no orbital, as between the atoms. Most metals' empty p shells aren't projected on, so their neighbours' counts and shares take in part of that weight.", "The d shell of Gd is wide enough to take in part of the neighbours' states, so its weight in the filled states can be too high.", "These states are calculated without spin–orbit coupling, which would split Gd 4f and I 5p.", "The remaining notes are on the crystal's structure and ground state.", "The gap of a halide in r²SCAN+rVV10 is typically 25 to 35% too narrow, by our tests.", "With spin–orbit coupling a gap in r²SCAN+rVV10 is usually too narrow, so it needn't be nearer the real one than the gap without.", "r²SCAN+rVV10 can choose the wrong magnetic order, or give one to a crystal that really has none."], "caution": "The crystal's structure or ground state is in some doubt; see the notes after the results.", "structure": {"cell": {"a": 8.472, "b": 14.386, "c": 8.153, "beta": 111.08}, "sites": [["K", "2a", 0, 0, 0], ["K", "2a", 0, 0.329, 0], ["K", "2b", 0, 0.8458, 0.5], ["Gd", "2a", 0, 0.6628, 0], ["I", "4c", 0.2109, 0.6625, 0.7628], ["I", "4c", 0.2326, 0.8122, 0.2353], ["I", "4c", 0.2315, 0.5147, 0.2396]], "relaxed_in": "r²SCAN+rVV10", "starting_structure": "a calculated one, made by putting other elements into a structure from the Materials Project or the Crystallography Open Database and relaxing it with the learned potential PET-OMat"}, "values": {"filled_shells": {"K 3p": {"electrons_per_atom": 6.0, "centre_eV": -12.46, "lower_mark_eV": -12.6, "upper_mark_eV": -12.3}, "Gd 5d": {"electrons_per_atom": 1.8, "centre_eV": null, "lower_mark_eV": null, "upper_mark_eV": -1.1}, "Gd 4f": {"electrons_per_atom": 7.1, "centre_eV": -4.33, "lower_mark_eV": -4.4, "upper_mark_eV": -4.3}, "I 5p": {"electrons_per_atom": 5.5, "centre_eV": -0.89, "lower_mark_eV": -1.7, "upper_mark_eV": -0.2}}, "shares_within_0.3_eV_of_the_valence_band_top_percent": {"I 5p": 98, "the rest": 1}, "shares_within_0.3_eV_of_the_conduction_band_bottom_percent": {"Gd 4f": 98, "I 5p": 1, "the rest": 1}, "shares_of_the_highest_filled_state_percent": {"I 5p": 99, "the rest": 1}, "shares_of_the_lowest_empty_state_percent": {"Gd 4f": 99, "the rest": 1}, "other_spins_edge_below_the_valence_band_top_eV": 0.07, "other_spins_edge_above_the_conduction_band_bottom_eV": 0.89, "top_and_bottom_have_opposite_spins": true}, "ground_state": {"method": "r²SCAN+rVV10", "program": "our DFT code", "energy_above_hull_meV_per_atom": 40, "magnetic_order": "ferromagnetic", "kind_of_order_is_decided_in_this_method": false}, "notes_on_the_results": {"notes": ["Part of Gd 5d lies far down, among the s bands, which pull its lower mark down to −9.8 eV, and can pull its centre too, which comes out at −2.08 eV, so neither is given as a value.", "The highest energy at which K 3p holds most of the states is −12.36 eV, and the next band begins 1.00 eV above that.", "The remaining notes are on the crystal's structure and ground state.", "The magnetic order is undecided, since the lowest states are too close to rank with confidence. The spins lie 8.2 Å or more apart and hardly couple, so they would be paramagnetic at all but the lowest temperatures."]}, "run_times": {"this_property": ["Our DFT code, r²SCAN+rVV10 single point with density of states (10 atoms, 4×4×4 k-mesh, 8×8×8 k-mesh for the density of states, spin-polarised): 3.9 min on 16 vCPUs (Intel Xeon)."]}}